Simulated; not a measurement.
{"title": "Selective deposition: a molecule's loss from a full layer of BuSH [butanethiol] on Si(100)-(2×1), with one NH₂ and one H on each dimer, and every NH₂ on the same side of the row, by heat", "notation": "A star marks what is bound to the surface. Where an atom or a bond is called the face's, it may be the layer's.", "scope": "Only a few sorts of loss were searched, and “the by-product” is whatever leaves the layer. The molecule's going back as it came isn't among them. A step that takes a proton of the face's was tried only for a molecule with one nearby. No other isomer of what leaves was searched.", "series": [{"series": "Selective deposition: a molecule's loss from a layer of BuSH [butanethiol] on each surface, by heat", "what_changes": "the surface"}, {"series": "Selective deposition: a molecule's loss from a layer of each inhibitor on Si(100)-(2×1), with one NH₂ and one H on each dimer, and every NH₂ on the same side of the row, by heat", "what_changes": "the inhibitor"}], "method": {"slab": "The slab was cut from the bulk crystal, with 7 atomic layers and an H-capped back. The lowest 2 layers and their H are held. The top's arrangement is the lowest in DFT of several that annealing with the learned potential PET-MAD-S proposed. It carries a layer of C₄H₉S from BuSH, held by S–Si bonds, in place of some of the face's NH₂ (BuSH + NH₂* → C₄H₉S* + NH₃), with 4 in the cell, or 3.4 per nm². Learned potentials proposed that packing, and it's full by our own criterion. For each sort of loss up to three molecules were tried, from the half that the potential finds better held (or the nearest pairs, for a disulfide), and the easiest is given. A weaker one may go sooner, and the last ones later. For this record DFT relaxed all but the 32 held atoms of the slab's 132 (Si₅₆C₁₆H₅₆S₄), in a periodic cell of 10.87 by 10.87 Å at 90° (1.18 nm²) that is 30 Å high.", "dft": "Plane-wave PAW DFT, with a cutoff of 510 eV (around which the plane waves fade out), a 2×2 mesh of k-points shifted from Γ by 0.5 and 0.5 of a step, Gaussian smearing of 0.01 eV and a dipole correction. Each gas is one molecule in a box, at the same cutoff. Structures were converged on r²SCAN+rVV10's own forces, to 0.03 eV/Å unless a doubt says otherwise, by our optimiser, in which a learned potential only chooses the next point. Each energy is then a single point with a search for lower electronic states, magnetic ones included. The values in HSE06-D3(BJ), optB88-vdW and rev-vdW-DF2 are such single points on r²SCAN+rVV10's structures, and not those methods' own minima or saddles. ωB97M-V was run only where r²SCAN+rVV10 gives the slab a gap of over 1.2 eV in all the states concerned.", "search_for_reactions": "The sorts of reaction were chosen by rule, from the molecule's groups and the face's sites. Each was searched with the potential PET-MAD (PET-MAD-S 1.6, learned from r²SCAN without spin), with D3(BJ) added, from many conformers at a few sites of each kind, by climbing from half-made bonds and by driving them. DFT followed the likeliest paths of the likeliest sorts, going by their tops and by how firmly their products are held. A product is its own path's, and a lower one may lie at another site. A saddle has a negative curvature in DFT, and was followed down on both sides. No barrier was searched for between the layer and a path's own start. A lower path, or another reaction altogether, may exist.", "warnings": "The optimiser's points go through the program's interface for dynamics, which can warn of a trajectory's energy whenever the search jumps to an unrelated structure. A real change of electronic state at a given structure shows against its single point, and is then listed as a doubt.", "states": "All of these are r²SCAN+rVV10's, unless a key names another method. An atom's number is its place in the cell, and a bonded neighbour is any atom within about 1.3 times the sum of the covalent radii, which at a saddle can be a mere contact. Energies count from the surface before the step, with any arriving gas far away. An imaginary wavenumber is from DFT's curvature along a direction that the optimiser's model gave, so its size is a lower limit. Bader's charges are left out where their basins were doubtful, and on a slab with covalent bonds between like atoms, where their signs can mislead. Löwdin's are on another scale, and are too positive by the electrons that their orbitals miss, as their mean shows. A slab's gap and edges are those of the whole thin slab at its k-points, surface states and underside included, so they aren't the material's own. Those points omit Γ, so they can overstate even the slab's gap, and serve only to compare states. Where a molecule has no bound empty level, its LUMO is a state of its box. The dipole is the whole cell's, and is positive where its positive end is on top. Lists of vibrations hold the other atoms still, and so can give a smaller imaginary one. Positions are those of the molecule and the atoms that hold it, with the vacuum along +z."}, "known_errors": ["This method's transition states missed our check against measurements: r²SCAN+rVV10 put 18 of 19, mostly of small molecules on silicon and metals, lower against the gas than experiments do, and was off by 0.38 eV on average (76% of their mean size, or 3.7 decades in a rate at 250 °C), and rev-vdW-DF2 by 0.30 eV (59%). A second check judged r²SCAN+rVV10's mean errors by pass marks that we fixed beforehand. Its measurements are mostly of small molecules, and its desorptions mostly of weakly bound ones, near 200 K. The 55 free-energy barriers to desorption from metals were 22% off, mostly too high, which passes, but is no better than guessing one value for all (rev-vdW-DF2 was 30% off, mostly too low, and misses). Without Au and Ag r²SCAN+rVV10's error is 32%, which would miss. The 31 on bare oxides and graphite were 18% off, which passes (rev-vdW-DF2 was 29% off, and misses). The 20 prefactors of desorption were 1.5 decades off, mostly too high, which only just passes, but is no better than guessing one value for all. The 16 free-energy barriers to a first reaction on metals were 26% off, mostly too low, which misses (rev-vdW-DF2 was 26% off, mostly too low, and misses). The 14 free-energy barriers to a layer's decomposition on metals were 51% off, mostly too high, which misses, and is no better than guessing one value for all (rev-vdW-DF2 was 50% off, and misses). The worst was four times too high, in a perfect layer that left its fragments no free site, and 3 more layers gave no value. The 10 chances that a precursor reacts at a collision were 4.2 decades off, too high in 8, which misses, and is no better than guessing one value for all (rev-vdW-DF2 was 4.0 decades off, too high in 8, and misses). About half of those references are our estimates from the dose that saturates a face, whereas the calculation is for its best site. The 12 chances that H₂ or CH₄ reacts at a collision with a metal were 1.6 decades off, too high in 12, which passes (rev-vdW-DF2 was 1.0 decades off, too high in 10, and passes). The 43 full layers' densities were 27% off, which misses. On metals the outcome was right for 42 of 43 molecules that react on heating, and 18 of 27 that leave whole, which misses. Another 5 of its slowest cases hadn't ended. No rate was checked for a precursor of Mo, Ru or Hf, on a native oxide, or for any precursor on a layer.", "Outside the rates, energies are electronic ones, extrapolated to no smearing, with no zero-point, thermal or entropy terms and no spin–orbit coupling. They hold for this slab and coverage, and the slab's size wasn't varied for this case.", "The layer is one small, perfect patch, and its neighbours' rearranging adds noise to every energy. A molecule beside a gap, a step or an earlier loss may go much sooner. One that has made further bonds to the face or to its neighbours, which this layer leaves out, may go much later.", "These are calculated steps on ideal slabs, and no forecast of whether or where a film grows, even where the methods agree. A rule that we built on such steps called 22 of 50 published cases of selective deposition rightly (44%), where always saying “no selectivity” gets 25."], "reactions": [{"sort": "loss of an alkene", "equation": "C₄H₉S* → C₄H₈ + SH*", "reacting_bonds": {"where_the_path's_search_began": "with a hydrogen going to an S atom bonded to one C and one Si, for the second molecule that was tried", "bonds_to_form": ["H116–S109"], "bonds_to_break": ["S109–C108", "C107–H116"]}, "outcome": "One saddle was found on the path.", "values": [{"quantity": "energy of the highest saddle, from the surface before it", "eV": {"r²SCAN+rVV10": 2.61, "HSE06-D3(BJ)": 2.76, "optB88-vdW": 2.39, "rev-vdW-DF2": 2.39}, "agreement": "The slab's 4 methods with dispersion agree on the sign, and span 0.37 eV, or 14% of r²SCAN+rVV10's value."}, {"quantity": "reaction energy with all the products on the surface, from the surface before it", "eV": {"r²SCAN+rVV10": 0.87, "HSE06-D3(BJ)": 0.9, "optB88-vdW": 0.71, "rev-vdW-DF2": 0.75}, "agreement": "The slab's 4 methods with dispersion agree on the sign, and span 0.19 eV, or 22% of r²SCAN+rVV10's value."}, {"quantity": "reaction energy with the by-product in the gas, from the surface before it", "eV": {"r²SCAN+rVV10": 1.31, "HSE06-D3(BJ)": 1.38, "optB88-vdW": 1.34, "rev-vdW-DF2": 1.19}, "agreement": "The slab's 4 methods with dispersion agree on the sign, and span 0.19 eV, or 15% of r²SCAN+rVV10's value."}, {"quantity": "desorption energy of the by-product, which includes the surface's relaxation afterwards, with no barrier searched for", "eV": {"r²SCAN+rVV10": 0.44, "HSE06-D3(BJ)": 0.48, "optB88-vdW": 0.63, "rev-vdW-DF2": 0.44}, "agreement": "The slab's 4 methods with dispersion agree on the sign, and span 0.19 eV, or 43% of r²SCAN+rVV10's value."}], "states": [{"state": "the path's start", "is": "a minimum", "energy_eV": 0.16, "lengths_Å": {"H116–S109": 2.78, "S109–C108": 1.84, "C107–H116": 1.09}}, {"state": "the saddle", "is": "a saddle", "energy_eV": 2.61, "lengths_Å": {"H116–S109": 1.92, "S109–C108": 2.78, "C107–H116": 1.26}, "angles_deg": {"C108–S109–H116": 40, "C107–H116–S109": 148}, "imaginary_wavenumber_per_cm": 1227, "bonded_neighbours_Å": {"C107": "H115 1.09, H116 1.26, C108 1.40, C106 1.52", "C108": "H117 1.08, H118 1.08, C107 1.40", "S109": "Si49 2.10", "H116": "C107 1.26"}, "loewdin_charges_e": {"C107": -0.23, "C108": -0.08, "S109": -0.44, "H116": 0.26, "mean of all atoms": 0.04}, "gap_eV": {"r²SCAN+rVV10": 0.97, "HSE06-D3(BJ)": 1.54}, "dipole_e_Å": 0.58}, {"state": "the path's end", "is": "a minimum", "energy_eV": 0.87, "lengths_Å": {"H116–S109": 1.36, "S109–C108": 4.3, "C107–H116": 3.44}, "bonded_neighbours_Å": {"C107": "H115 1.09, C108 1.33, C106 1.49", "C108": "H118 1.08, H117 1.08, C107 1.33", "S109": "H116 1.36, Si49 2.15", "H116": "S109 1.36"}, "loewdin_charges_e": {"C107": -0.09, "C108": -0.34, "S109": -0.23, "H116": 0.14, "mean of all atoms": 0.04}, "gap_eV": {"r²SCAN+rVV10": 1.5, "HSE06-D3(BJ)": 1.96}, "dipole_e_Å": 0.15}, {"state": "the surface after the step", "is": "a minimum", "lengths_Å": {"H116–S109": 1.36}, "bonded_neighbours_Å": {"S109": "H116 1.36, Si49 2.15", "H116": "S109 1.36"}, "loewdin_charges_e": {"S109": -0.24, "H116": 0.14, "mean of all atoms": 0.04}, "gap_eV": {"r²SCAN+rVV10": 1.5, "HSE06-D3(BJ)": 1.96}, "band_edges_from_the_vacuum_eV": {"r²SCAN+rVV10": {"highest_filled": -4.81, "lowest_empty": -3.31}, "HSE06-D3(BJ)": {"highest_filled": -5.12, "lowest_empty": -3.17}}, "dipole_e_Å": 0.22}, {"state": "the leaving gas", "is": "a molecule of C₄H₈", "bonded_neighbours_Å": {"C107": "H115 1.09, C108 1.33, C106 1.50", "C108": "H117 1.08, H118 1.08, C107 1.33"}, "loewdin_charges_e": {"C107": -0.1, "C108": -0.34, "mean of all atoms": 0.04}, "homo_lumo_gap_eV": {"r²SCAN+rVV10": 6.06, "HSE06-D3(BJ)": 6.51}}], "vibrations_at_its_top": {"method": "r²SCAN+rVV10, harmonic, with imaginary wavenumbers written as negative", "moving_atoms": "C4H9S", "zero_point_energy_less_the_reactants_eV": -0.24, "wavenumbers_per_cm": [3245, 3140, 3098, 3094, 3087, 3067, 3032, 3009, 1562, 1489, 1478, 1466, 1426, 1389, 1358, 1332, 1296, 1252, 1190, 1173, 1079, 1034, 993, 965, 877, 828, 774, 606, 444, 376, 331, 244, 228, 218, 146, 124, 98, 78, 70, 57, 44, -1230]}, "positions_Å": {"the saddle": "Si49 3.19 4.98 15.02; C105 6.50 3.38 19.29; C106 5.85 4.62 18.68; C107 4.40 4.80 19.09; C108 3.42 3.86 18.74; S109 2.50 5.70 16.87; H110 6.00 2.47 18.95; H111 7.55 3.31 19.00; H112 6.45 3.40 20.38; H113 5.91 4.56 17.59; H114 6.39 5.52 18.96; H115 4.22 5.35 20.01; H116 3.87 5.51 18.19; H117 2.44 3.85 19.21; H118 3.57 3.14 17.95", "the surface after the step": "Si49 3.22 4.94 14.95; S109 2.63 5.60 16.92; H116 1.97 4.44 17.18"}}], "rates": {"about": "Rates are by transition-state theory, from each named method's energies on r²SCAN+rVV10's structures, with a value for each temperature. The spread is the range of the methods' logarithms. rev-vdW-DF2 and optB88-vdW are close kin, so their agreement shows little. Gases are ideal, with their translation, rigid rotation, symmetry number and spin. Calculated vibrations are r²SCAN+rVV10's harmonic ones, of the whole molecule and of the surface's light atoms that it engages. A small imaginary one counts as real, and any under 50 cm⁻¹ is raised to that. Every site is taken to cover 0.2 nm², to match the calculated one, to ignore its neighbours and to trap each molecule that strikes it while it's empty. Desorption follows from that by detailed balance. “At once” marks a constant over kT/h, about 10¹³ s⁻¹, where this theory fails and no spread is given. A reaction's rate is how fast an unreacted site is converted for good, if that were its only reaction. A layer's group that leaves as a molecule counts as lost only once it's in the gas. Tunnelling, other conformers and a weakly bound molecule's free gliding are left out, so the spread isn't the whole error. These are single steps on an ideal face, and not rates of growth.", "celsius": [150, 250, 350, 450], "reactions": [{"equation": "C₄H₉S* → C₄H₈ + SH*", "vibrations": "calculated", "over_its_transition_state": {"log10_prefactor_per_second_at_250_C": 14.8, "arrhenius_activation_energy_eV_at_250_C": {"r²SCAN+rVV10": 2.46, "rev-vdW-DF2": 2.23, "optB88-vdW": 2.23, "HSE06-D3(BJ)": 2.6}, "log10_rate_constant_per_second": {"r²SCAN+rVV10": [-14.4, -8.9, -5.1, -2.3], "rev-vdW-DF2": [-11.8, -6.7, -3.3, -0.8], "optB88-vdW": [-11.7, -6.7, -3.2, -0.7], "HSE06-D3(BJ)": [-16.2, -10.3, -6.3, -3.3], "spread": [4.5, 3.6, 3.1, 2.6]}}, "log10_reverse_rate_constant_per_second": {"r²SCAN+rVV10": [-8.2, -4.4, -1.8, 0.1], "rev-vdW-DF2": [-7.1, -3.5, -1.0, 0.7], "optB88-vdW": [-7.4, -3.7, -1.2, 0.6], "HSE06-D3(BJ)": [-9.7, -5.6, -2.8, -0.8], "spread": [2.6, 2.1, 1.8, 1.5]}, "desorption_of_its_by_product": {"log10_prefactor_per_second_at_250_C": 15.6, "arrhenius_activation_energy_eV_at_250_C": {"r²SCAN+rVV10": 0.33, "rev-vdW-DF2": 0.34, "optB88-vdW": 0.52, "HSE06-D3(BJ)": 0.38}, "log10_rate_constant_per_second": {"r²SCAN+rVV10": [11.6, 12.4, 12.9, "at once"], "rev-vdW-DF2": [11.5, 12.3, 12.8, 13.1], "optB88-vdW": [9.3, 10.5, 11.3, 11.9], "HSE06-D3(BJ)": [11.0, 11.9, 12.5, 12.9], "spread": [2.3, 1.9, 1.6, null]}}, "log10_rate_per_site_per_second": {"r²SCAN+rVV10": [-14.4, -8.9, -5.1, -2.3], "rev-vdW-DF2": [-11.8, -6.7, -3.3, -0.8], "optB88-vdW": [-11.7, -6.7, -3.2, -0.7], "HSE06-D3(BJ)": [-16.2, -10.3, -6.3, -3.3], "spread": [4.5, 3.6, 3.1, 2.6]}}]}, "run_times": ["r²SCAN+rVV10 relaxation, with the learned potential PET-MAD choosing the steps, 2 runs (120 to 132 atoms): 109 to 120 s each on 16 vCPUs (Intel Xeon).", "r²SCAN+rVV10 single point, with a search for lower electronic states, 5 runs (120 to 132 atoms): 58 to 242 s each on 16 vCPUs (AMD EPYC).", "search for the step's paths with the learned potential PET-MAD and D3(BJ) (132 atoms): 3,804 s on 32 vCPUs (Intel Xeon).", "r²SCAN+rVV10 search for saddles and their ends in the DFT code, with the learned potential PET-MAD choosing the steps (132 atoms): 1,510 s on 16 vCPUs (AMD EPYC).", "r²SCAN+rVV10 relaxation of a molecule in the DFT code, with the learned potential PET-MAD choosing the steps (12 atoms): 119 s on 8 vCPUs (Intel Xeon).", "r²SCAN+rVV10 single point of a molecule in the DFT code, with a search for lower electronic states (12 atoms): 162 s on 8 vCPUs (Intel Xeon).", "rev-vdW-DF2 single point of a molecule in the DFT code, with a search for lower electronic states (12 atoms): 124 s on 8 vCPUs (Intel Xeon).", "optB88-vdW single point of a molecule in the DFT code, with a search for lower electronic states (12 atoms): 125 s on 8 vCPUs (Intel Xeon).", "HSE06-D3(BJ) single point of a molecule in the DFT code, with a search for lower electronic states (12 atoms): 24 s on 8 vCPUs (Intel Xeon).", "rev-vdW-DF2 single point, with a search for lower electronic states (132 atoms): 130 s on 16 vCPUs (Intel Xeon).", "optB88-vdW single point, with a search for lower electronic states (132 atoms): 54 s on 16 vCPUs (AMD EPYC).", "HSE06-D3(BJ) single point, with a search for lower electronic states (132 atoms): 625 s on 16 vCPUs (Intel Xeon).", "rev-vdW-DF2 single points on 3 structures in the DFT code, with a search for lower electronic states (132 atoms): 306 s on 16 vCPUs (AMD EPYC).", "optB88-vdW single points on 3 structures in the DFT code, with a search for lower electronic states (132 atoms): 319 s on 16 vCPUs (Intel Xeon).", "HSE06-D3(BJ) single points on 3 structures in the DFT code, with a search for lower electronic states (132 atoms): 1,019 s on 16 vCPUs (AMD EPYC).", "r²SCAN+rVV10 force constants by finite differences in the DFT code, 4 runs (120 to 132 atoms): 181 to 1,931 s each on 16 vCPUs (AMD EPYC, Intel Xeon).", "r²SCAN+rVV10 force constants by finite differences in the DFT code (12 atoms): 679 s on 8 vCPUs (Intel Xeon)."]}